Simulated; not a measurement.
{"formula": "V7Al", "space_group": "R-3m", "property": "magnetic ground state among collinear orders", "method": {"name": "r²SCAN", "program": "dft", "known_error": "On metals of V to Ni other than oxides and halides in our tests, it told rightly whether a magnet has a net moment or is an antiferromagnet in 82 of 96, made strong magnets' net moments 14% too large on average, and gave moments to 13 of 22 that have no magnetic order. Its competing phases and elements may have used any of our builds. Put on one zero, their energies agreed within 0.13 meV per atom in nine of ten, but about one magnetic run in fifty ended in another state."}, "notes": ["The moments are spins alone, and a site's is that within a sphere whose radius is about 0.4 of its atom's shortest bond.", "A label such as V1 counts that element's sites, in the structure's order.", "Moments that are too large can reverse the polarisation's sign, as they do in iron.", "In our tests r²SCAN made most magnetic metals' net moments too large, a few by over half. A weak moment can be several times too large, and even a large one may not be real."], "caution": "Some of these results are doubtful; see the notes after them.", "structure": {"cell": {"a": 8.53, "c": 10.389}, "sites": [["V", "6c", 0, 0, 0.1212], ["V", "18h", 0.1638, 0.8362, 0.9581], ["V", "18h", 0.1638, 0.8362, 0.206], ["Al", "6c", 0, 0, 0.3724]], "relaxed_in": "r²SCAN", "starting_structure": "a calculated one from the Alexandria database"}, "values": {"magnetic_order": "ferrimagnetic", "kind_of_order_is_decided_in_this_method": false, "net_moment_μB_per_formula_unit": 0.66, "magnetisation_T": 0.071, "site_moments_μB": {"V1": 0.64, "V2": -0.56, "V3": 0.51}, "spin_polarisation_at_fermi_level_percent": -10, "list_of_orders": [{"order": "the ground state's order (spins opposed in none of the V1–V1 pairs at 2.52 Å, all of the V1–V2 pairs at 2.56 Å, none of the V2–V2 pairs at 2.57 Å and none of the V1–V3 pairs at 2.58 Å)", "energy_meV_per_magnetic_atom": 0}, {"order": "spins opposed in none of the V1–V1 pairs at 2.52 Å, all of the V1–V2 pairs at 2.56 Å, none of the V2–V2 pairs at 2.57 Å and all of the V1–V3 pairs at 2.58 Å (0.2 to 0.5 μB on V)", "energy_meV_per_magnetic_atom": 2.9}, {"order": "spins opposed in all of the V1–V1 pairs at 2.52 Å, all of the V1–V2 pairs at 2.56 Å and all of the V2–V2 pairs at 2.57 Å (0.2 μB on only 4/7 of the V)", "energy_meV_per_magnetic_atom": 3.1}]}, "ground_state": {"method": "r²SCAN", "program": "dft", "energy_above_hull_meV_per_atom": 58}, "notes_on_the_results": {"notes": ["By their coarse meshes of k-points, the list's energies can be several meV off.", "The polarisation is averaged over about 0.1 eV, and is negative since it favours the minority spin.", "Another structure of this formula, one built by analogy with a form of Mg₇Al, in space group Cmmm, lies 35 meV per atom below the crystal.", "The magnetic order is undecided, since the lowest states are too close to rank with confidence. One of them has no moments, and the values are for another. Spins are parallel out to 2.52 Å, and opposed in all of the V1–V2 pairs at 2.56 Å and in none of the V2–V2 pairs at 2.57 Å. DFT often gives a metal weak moments that the real one lacks, so this one's may not be real.", "This is the lowest state found from 67 collinear starts. The list's distances and energies, per V, are from rougher runs with fewer k-points, on the structure relaxed from parallel spins. Some spins of a parallel start turned over by themselves, so there is no relaxed parallel state to compare with. The list leaves out further states, from +3.1 up."]}}